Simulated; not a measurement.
{"formula": "CsZnBe2F8", "space_group": "R-3", "property": "magnetic ground state among collinear orders", "method": {"name": "r²SCAN", "program": "dft", "known_error": "On insulators without a U in our tests, it told rightly whether a magnet has a net moment or is an antiferromagnet in 124 of 135, missed measured ordered moments by 0.4 μB on average, and gave an order to 9 of 22 that really have none. Its competing phases and elements may have used any of our builds. Put on one zero, their energies agreed within 0.13 meV per atom in nine of ten, but about one magnetic run in fifty ended in another state."}, "notes": ["The moments are spins alone, and a site's is that within a sphere whose radius is about 0.4 of its atom's shortest bond.", "A label such as F1 counts that element's sites, in the structure's order.", "By the formula's charges, its anions' p bands have holes, which r²SCAN tends to spread too far. A real crystal would probably trap those, on single anions or between two, and so have a wider gap."], "caution": "Some of these results are doubtful; see the notes after them.", "structure": {"cell": {"a": 4.951, "c": 24.377}, "sites": [["Cs", "3a", 0, 0, 0], ["Zn", "3b", 0, 0, 0.5], ["Be", "6c", 0, 0, 0.2324], ["F", "6c", 0, 0, 0.2946], ["F", "18f", 0.0125, 0.3914, 0.8801]], "relaxed_in": "r²SCAN", "starting_structure": "a calculated one from the Alexandria database"}, "values": {"magnetic_order": "ferromagnetic", "kind_of_order_is_decided_in_this_method": false, "net_moment_μB_per_formula_unit": 1.0, "magnetisation_T": 0.068, "site_moments_μB": {"Zn": 0.23, "F1": 0.11, "F2": [0.14, 0.07, 0.02]}, "list_of_orders_from_another_structure_or_filling": [{"order": "parallel spins", "energy_meV_per_magnetic_atom": 0}, {"order": "spins opposed in none of the Zn–Zn pairs at 4.95 Å and all at 8.59 Å", "energy_meV_per_magnetic_atom": 12.0}, {"order": "spins opposed in 1/3 of the Zn–Zn pairs at 4.95 Å and 1/6 at 8.59 Å", "energy_meV_per_magnetic_atom": 12.1}, {"order": "spins opposed in 2/3 of the Zn–Zn pairs at 4.95 Å and 2/3 at 8.59 Å", "energy_meV_per_magnetic_atom": 15.5}]}, "ground_state": {"method": "r²SCAN", "program": "dft", "energy_above_hull_meV_per_atom": 60}, "notes_on_the_results": {"notes": ["By their coarse meshes of k-points, the list's energies can be several meV off.", "The runs in the list of orders had another structure, spin state or filling of the orbitals than the ground state, so their energies don't measure the coupling of its spins.", "The magnetic order is undecided, since the lowest states are too close to rank with confidence. One of them has opposed spins and no net moment, and the values are for another.", "This is the lowest state found from eight collinear starts. The list's distances and energies, per Zn, are from rougher runs with fewer k-points, on the structure to which parallel spins first relaxed. With the two compared states relaxed and with the full k-points, the best other state (spins opposed in 1/3 of the pairs at 4.95 Å and 1/6 at 8.59 Å) lies 2.1 meV per Zn higher. The best other state turns over less often than the simplest orders do, as with two layers up and two down, or unevenly, as with one spin in four. Against parallel spins, the lowest of the simplest lies at +15.5 meV per Zn in the rougher runs. The list leaves out further states, from +21 up.", "Parallel spins gain 32 meV per Zn on leaving the crystal's symmetry, under which the electrons share a degenerate level's orbitals equally. That comes from filling some of those orbitals rather than others, together with the distortion, and mostly from the filling if the atoms hardly move.", "A distortion to a lower symmetry strains the crystal by up to 1.8% and shifts atoms by up to 0.07 Å, which is averaged out in the structure that is given. Before that averaging, Zn has 6 F (2 at 1.90, 2 at 1.95 and 2 at 2.01 Å)."]}}